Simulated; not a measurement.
{"formula": "K2NaLiI4", "space_group": "Imma", "property": "Bader charges", "method": {"name": "r²SCAN+rVV10, with Bader's analysis of the density", "program": "our DFT code", "known_error": "In our tests on over 100 crystals, our DFT code's and VASP's mean charges of an element differed by 0.01 e in the median, and by about 0.3 e at most, in perchlorates, where our DFT code's match a calculation with all the electrons."}, "notes": ["A Bader charge is not an oxidation state: in a salt it's usually smaller, and in an alloy it also counts how the atoms share the space.", "Our own script averages the atoms' charges, and gives any maximum of the density on a bond between two like atoms of a non-metal or metalloid to those atoms.", "The values leave out spin–orbit coupling.", "The remaining notes are on the crystal's structure and ground state.", "The gap of a halide in r²SCAN+rVV10 is typically 25 to 35% too narrow, by our tests.", "With spin–orbit coupling a gap in r²SCAN+rVV10 is usually too narrow, so it needn't be nearer the real one than the gap without."], "values": {"mean_charges_e": {"K": 0.82, "Na": 0.87, "Li": 0.92, "I": -0.86}, "mean_basin_volumes_Å3": {"K": 22.1, "Na": 10.3, "Li": 4.7, "I": 57.3}}, "structure": {"cell": {"a": 9.298, "b": 9.395, "c": 13.205}, "sites": [["K", "4a", 0, 0, 0], ["K", "4c", 0.25, 0.25, 0.25], ["Na", "4b", 0, 0, 0.5], ["Li", "4d", 0.25, 0.25, 0.75], ["I", "8h", 0, 0.0258, 0.7425], ["I", "8i", 0.2344, 0.25, 0.514]], "relaxed_in": "r²SCAN+rVV10", "starting_structure": "a calculated one from the Alexandria database"}, "ground_state": {"method": "r²SCAN+rVV10", "program": "our DFT code", "energy_above_hull_meV_per_atom": 26, "magnetic_order": "none"}, "run_times": {"this_property": ["Our DFT code, r²SCAN+rVV10 single point with Bader charges (16 atoms, 72 k-points): 13 s on 16 vCPUs (Intel Xeon)."]}}